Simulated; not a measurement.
{"formula": "Zr3N4", "space_group": "Pnma", "property": "Seebeck coefficient against doping and temperature", "of": {"carriers": "holes"}, "method": {"name": "Boltzmann equation at a constant relaxation time, on HSE06's bands with spin–orbit coupling, as our own script fitted them to its levels and r²SCAN's", "program": "The DFT code and BoltzTraP2 26.3.1", "known_error": "In our only tests with gaps over 1 eV in r²SCAN, on three oxides and TiCoSb, whose gaps reach 2.2 eV, it fell short of all 14 measured coefficients, typically by a third. Our checks add no k-points between the lines that a note describes, so a value can occasionally be off by several times what they show, above all where many bands cross near an edge, as in a supercell."}, "notes": ["Each mass is that of one parabolic band with as many holes and the same conductivity or Seebeck coefficient.", "The values without an axis are for grains of all orientations side by side.", "While one sign of carrier conducts, the coefficient depends on how the relaxation time changes with energy, and not on its length. The second set of values has scattering in proportion to the density of states, which in doped crystals missed measurements by more, nearly always falling short, and sometimes had the wrong sign.", "Doping only moves the Fermi level in the static crystal's bands, which is crude at 10²¹ per cm³. Phonon drag and polarons are left out, and whether the crystal can be so doped or so heated isn't calculated.", "The remaining notes are on the crystal's structure and ground state.", "The gap in r²SCAN is typically 20 to 30% too narrow, by our tests."], "values": {"net_doping_per_cm3": [1e+18, 1e+19, 1e+20, 1e+21], "seebeck_coefficient_microvolt_per_K": {"300 K": [464, 271, 110, 42], "600 K": [573, 376, 195, 78], "900 K": [643, 446, 257, 110]}, "seebeck_coefficient_with_scattering_by_density_of_states_microvolt_per_K": {"300 K": [404, 212, 59, 14], "600 K": [498, 302, 122, 20], "900 K": [559, 362, 173, 35]}, "seebeck_coefficient_by_axis_microvolt_per_K": {"a": {"300 K": [468, 275, 114, 34], "600 K": [574, 378, 195, 61], "900 K": [635, 438, 246, 84]}, "b": {"300 K": [457, 263, 99, 49], "600 K": [558, 362, 181, 94], "900 K": [638, 441, 255, 136]}, "c": {"300 K": [471, 279, 124, 53], "600 K": [597, 401, 222, 92], "900 K": [673, 476, 286, 125]}}, "conductivity_over_relaxation_time_1e18_per_ohm_m_s": {"300 K": [0.036, 0.35, 3.1, 21], "600 K": [0.029, 0.29, 2.7, 20], "900 K": [0.025, 0.25, 2.4, 18]}, "conductivity_over_relaxation_time_by_axis_1e18_per_ohm_m_s": {"a": {"300 K": [0.053, 0.52, 4.7, 31], "600 K": [0.045, 0.44, 4.2, 28], "900 K": [0.037, 0.37, 3.5, 24]}, "b": {"300 K": [0.039, 0.38, 3.1, 16], "600 K": [0.029, 0.29, 2.6, 17], "900 K": [0.023, 0.23, 2.2, 17]}, "c": {"300 K": [0.015, 0.15, 1.4, 15], "600 K": [0.014, 0.14, 1.4, 14], "900 K": [0.014, 0.14, 1.4, 13]}}, "undoped_seebeck_coefficient_microvolt_per_K": {"900 K": 180}, "undoped_seebeck_coefficient_with_scattering_by_density_of_states_microvolt_per_K": {"900 K": 718}, "undoped_seebeck_coefficient_by_axis_microvolt_per_K": {"a": {"900 K": 1131}, "b": {"900 K": -412}, "c": {"900 K": 271}}, "undoped_conductivity_over_relaxation_time_1e18_per_ohm_m_s": {"900 K": 4e-05}, "undoped_conductivity_over_relaxation_time_by_axis_1e18_per_ohm_m_s": {"a": {"900 K": 3.6e-05}, "b": {"900 K": 6.2e-05}, "c": {"900 K": 2.1e-05}}, "undoped_carriers_of_each_sign_per_cm3": {"900 K": 940000000000000.0}, "fermi_level_below_the_valence_band_top_eV": {"300 K": [-0.07, -0.01, 0.08, 0.3], "600 K": [-0.21, -0.09, 0.05, 0.28], "900 K": [-0.38, -0.2, -0.01, 0.25]}, "conductivity_mass_in_electron_masses": {"300 K": [0.79, 0.8, 0.92, 1.4], "600 K": [0.96, 0.97, 1.0, 1.4], "900 K": [1.1, 1.1, 1.2, 1.6]}, "seebeck_mass_in_electron_masses": {"300 K": [0.8, 0.81, 0.87, 1.4], "600 K": [0.92, 0.93, 0.99, 1.3], "900 K": [1.1, 1.1, 1.1, 1.3]}, "highest_power_factor_over_relaxation_time_1e10_W_per_m_K2_s": {"300 K": 3.8, "600 K": 12, "900 K": 22}, "doping_at_that_power_factor_per_cm3": {"300 K": 7e+19, "600 K": 6e+20, "900 K": 6e+20}, "seebeck_coefficient_at_that_power_factor_microvolt_per_K": {"300 K": 130, "600 K": 99, "900 K": 134}, "with_a_coefficient_of_at_least_100_microvolt_per_K": {"highest_power_factor_over_relaxation_time_1e10_W_per_m_K2_s": {"600 K": 12}, "doping_at_that_power_factor_per_cm3": {"600 K": 6e+20}, "seebeck_coefficient_at_that_power_factor_microvolt_per_K": {"600 K": 101}}, "gap_of_these_bands_eV": 1.97}, "structure": {"cell": {"a": 9.797, "b": 3.282, "c": 10.817}, "sites": [["Zr", "4c", 0.0691, 0.25, 0.1249], ["Zr", "4c", 0.1069, 0.25, 0.5935], ["Zr", "4c", 0.2308, 0.25, 0.8529], ["N", "4c", 0.006, 0.25, 0.7745], ["N", "4c", 0.2624, 0.25, 0.2151], ["N", "4c", 0.3567, 0.25, 0.4819], ["N", "4c", 0.397, 0.25, 0.9723]], "relaxed_in": "r²SCAN", "starting_structure": "a calculated one from the Materials Project"}, "ground_state": {"method": "r²SCAN", "program": "dft", "energy_above_hull_meV_per_atom": 0, "magnetic_order": "none"}, "notes_on_the_results": {"notes": ["The bands are r²SCAN's, corrected by a fit to HSE06's own levels at 38 k-points. Near the edges the fit misses a point that is left out of it by about 4 meV, on average.", "The bands have a gap of 1.97 eV, against a gap of 1.42 eV in r²SCAN with spin–orbit coupling.", "Within 0.3 eV of their top, the valence bands have maxima at Γ (one valley).", "The sums count the calculated bands' states within 1.2 eV of the band edges, with BoltzTraP2's limit on the Fermi function's argument (fd._FD_XMAX) set to 60. For the second set, our script finds the mean squared velocity at each energy in bins of 0.005 meV, on up to eight randomly shifted k-meshes.", "BoltzTraP2 interpolated the bands from 503 k-points that symmetry leaves distinct, and misses further points near the edges by about 1 meV. The crystal's lattice planes lie up to 10.8 Å apart, so each k-point near a band edge was put on a line of 16 across the zone, at right angles to those planes. As a check, the sums were repeated with lines of half as many, and with a Fourier series that is smoother from one line to the next, each time with other random shifts. That changes the given tables of Seebeck coefficients and conductivities by 5% or less, with a coefficient's size taken as at least 86 μV/K and at most 500.", "The undoped values hang on the gap, and the coefficient above all on the assumption that electrons and holes have the same relaxation time. At 900 K they hold only for a perfect crystal, since a real one's defects can outnumber so few carriers. At 300 and 600 K so few carriers cross the gap that they aren't given.", "The highest power factor is sought among the dopings of 10¹⁷ to 10²¹ per cm³ that give the coefficient the carriers' own sign, and leave the Fermi level within 0.5 eV of the gap. At 600 K its coefficient is under 100 μV/K in size, so the carriers' own conduction of heat would leave a poor thermoelectric."]}, "run_times": {"this_property": ["r²SCAN+SOC single point with band energies, 11 runs (28 atoms, 32 k-points): from 25 s (bands at 8 k-points) to 3.1 min (bands at 65 k-points) on 16 vCPUs, summing to 15 min.", "Gaussian-process model of a hybrid's correction to the bands, 3 runs: 2 s each on 4 vCPUs (AMD EPYC), summing to 6 s.", "HSE06+SOC single point with band energies, 4 runs (28 atoms, 12 k-points, light settings): from 1.9 min (bands at 6 k-points) to 2.4 min (bands at 9 k-points) on 32 vCPUs (AMD EPYC), summing to 8.6 min.", "BoltzTraP2, band interpolation and Boltzmann transport, 3 runs (28 atoms, 14 bands): from 14 s (270 irreducible k-points) to 19 s (503 irreducible k-points) on 4 vCPUs (AMD EPYC), summing to 49 s.", "BoltzTraP2, band interpolation and search for valleys (28 atoms, 14 bands, 184 irreducible k-points): 4 s on 4 vCPUs (AMD EPYC).", "Together these used 8.5 vCPU-hours."]}}